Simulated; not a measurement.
{"formula": "HfZrC2", "space_group": "R-3m", "property": "Bader charges", "method": {"name": "r²SCAN, with Bader's analysis of the density", "program": "our DFT code", "known_error": "In our tests on over 100 crystals, our DFT code's and VASP's mean charges of an element differed by 0.01 e in the median, and by about 0.3 e at most, in perchlorates, where our DFT code's match a calculation with all the electrons."}, "notes": ["A Bader charge is not an oxidation state: in a salt it's usually smaller, and in an alloy it also counts how the atoms share the space.", "Our own script averages the atoms' charges, and gives any maximum of the density on a bond between two like atoms of a non-metal or metalloid to those atoms.", "Electrons between the atoms, as in an electride, count as an atom's unless the density has a maximum there.", "The values leave out spin–orbit coupling."], "structure": {"cell": {"a": 3.306, "c": 16.198}, "sites": [["Hf", "3a", 0, 0, 0], ["Zr", "3b", 0, 0, 0.5], ["C", "6c", 0, 0, 0.2513]], "relaxed_in": "r²SCAN", "starting_structure": "a calculated one from the Alexandria database"}, "values": {"mean_charges_e": {"Hf": 2.06, "Zr": 2.01, "C": -2.03}, "mean_basin_volumes_Å3": {"Hf": 11.2, "Zr": 11.4, "C": 14.3}}, "ground_state": {"method": "r²SCAN", "program": "our DFT code", "energy_above_hull_meV_per_atom": 2, "magnetic_order": "none"}, "run_times": {"this_property": ["Our DFT code, r²SCAN single point with Bader charges (4 atoms, 4,000 k-points): 18 s on 4 vCPUs (AMD EPYC)."]}}